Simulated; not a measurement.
{"formula": "AgCuInGaTe4", "space_group": "I-4", "property": "band gap", "method": {"name": "HSE06, without phonons or spin–orbit coupling, but for the values that name the coupling", "program": "dft", "known_error": "In our tests on 80 compounds of Cu or Ag, HSE06 missed the measured gap by 0.35 eV on average, and was usually too narrow."}, "notes": ["The change that spin–orbit coupling makes to the gap is from HSE06 made self-consistent with it."], "values": {"band_gap_eV": 1.1, "gap_type": "direct", "valence_top_at": "Γ", "conduction_bottom_at": "Γ", "least_direct_gap_eV": 1.1, "band_gap_with_spin_orbit_eV": 0.87, "least_direct_gap_with_spin_orbit_eV": 0.87}, "structure": {"cell": {"a": 6.258, "c": 12.247}, "sites": [["Ag", "2a", 0, 0, 0], ["Cu", "2c", 0, 0.5, 0.25], ["In", "2d", 0, 0.5, 0.75], ["Ga", "2b", 0, 0, 0.5], ["Te", "8g", 0.224, 0.2581, 0.3744]], "relaxed_in": "r²SCAN+rVV10", "starting_structure": "a calculated one from the Materials Project"}, "ground_state": {"method": "r²SCAN+rVV10", "program": "dft", "energy_above_hull_meV_per_atom": 5, "band_gap_eV": 0.57, "band_gap_with_spin_orbit_eV": 0.4, "magnetic_order": "none"}, "run_times": {"this_property": ["HSE06 single point with band energies (8 atoms, 75 k-points, bands at 1 k-point): 70 s on 16 vCPUs (AMD EPYC).", "HSE06 single point (8 atoms, 16 k-points): 18 s on 16 vCPUs (AMD EPYC).", "HSE06+SOC single point (8 atoms, 16 k-points): 93 s on 16 vCPUs (AMD EPYC).", "Together these used 48 vCPU-minutes."]}}